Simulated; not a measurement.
{"step": "SiH3F* → SiH3* + F*", "face": "W(110)", "about": "Part of a network of reactions for the thermal atomic layer deposition of W on itself. The slab was cut from the crystal at rev-vdW-DF2's lattice (a = 3.172 Å), and is 6.7 Å thick, with its lowest 50% of atoms held. In rev-vdW-DF2's tests of this slab with Cl, CO and an adatom, a finer k-mesh than the energies' moved an energy of adsorption by up to 0.04 eV (2.1%), a wider cell (where the site was the same) by 0.010 eV (0.5%), and more held layers by 0.02 eV (0.8%), where the percentages are of those energies' mean size.", "method": "Plane-wave PAW DFT in our DFT code. rev-vdW-DF2 made the structures and vibrations, from starts that learned potentials proposed, and r²SCAN+rVV10, optB88-vdW and RPBE are single points on those structures. optB88-vdW is close kin to rev-vdW-DF2, so their agreement shows little, and RPBE has no dispersion, so it binds large fragments too weakly. A star marks what is adsorbed. Each fragment is alone in its cell on a clean face, where a film that grows is crowded and rough. Energies are electronic, with no zero-point energy unless they say so. The slab is W64, with its lowest 32 atoms held, in a cell of 1.14 nm² by 22.5 Å, with a dipole correction. Its k-mesh is 3×3 for structures and 3×3 for energies, which are extrapolated from a Gaussian smearing of 0.2 eV. Each energy had a search for lower electronic states. rev-vdW-DF2's also tested for a magnet, and the other methods have spin only where it found one. Wavenumbers are with the slab held still, so by the reduced mass the stretch of a bond to one of its atoms is too low, by up to about half where that atom is much the lighter. Reactants and products are each at their lowest found, and apart, from runs that aren't among those timed here. For a metal complex that any cycle doses, a whole silane, H2, O2, O3 and N2O, that is only among the forms in which it lands from the gas. Free molecules and solids were relaxed in rev-vdW-DF2 too, in cells and meshes of their own, and each method has one cutoff for them and the slab. Atoms count as bonded within 1.22 times the sum of their covalent radii plus 0.1 Å, and hollows of different stacking aren't told apart.", "search": "The learned potential PET-MAD began 18 scans and 40 guesses with the bonds half made, and refined the lowest, which it also tried at 24 other places. Another learned potential climbed from 32 copies of the lowest tops. DFT tried 1 of the lowest paths, and a lower one may exist. Moves between sites and conformers are taken to be faster than the step. One calculator jumped between all these structures, which is the likely cause of any warning on its trajectory's energy.", "known_errors": ["Against 15 barriers of small molecules on Ru, Rh, Ir and NiAl, derived from measurements (three are those of functionals that match molecular beams, one of them RPBE), the mean absolute error was 0.41 eV (46% of the mean size) in rev-vdW-DF2, 0.50 (55%) in r²SCAN+rVV10, 0.35 (39%) in optB88-vdW and 0.16 (18%) in RPBE. On average rev-vdW-DF2 put the 7 from the gas 0.56 eV (77%) too low, the 5 splittings on the surface 0.29 eV (31%) too low and the 3 recombinations 0.28 eV (22%) too high. In rev-vdW-DF2, 29 differences between them of over 0.2 eV (0.87 on average) were 58% off, and 86% had the right sign. So rev-vdW-DF2 missed our pass mark (0.2 eV and 25%, with differences under 50% off and 85% right in sign). RPBE met it. Trends between faces are barely tested. No measured case had a halogen, a precursor or a large ligand, or was on Mo or a silicide.", "A random 162 steps were searched again on PET-MAD alone, about three times as hard and from another seed. In rev-vdW-DF2 its top was over 0.1 eV lower (about 14% of a typical barrier) in 24, and that much higher in 11. Only 10 of the lower ones were converged saddles that lead to the products, and those were at most 0.5 eV lower.", "As a test of the program alone, VASP made r²SCAN+rVV10 single points on the same structures for 1099 steps of smaller fragments without spin. Its barriers differed from our DFT code's by a mean 0.004 eV (0.6% of their mean size), and by at most 0.03."], "outcome": "The top is a saddle that was converged on DFT's forces, with a negative curvature along its mode. DFT relaxations from its two sides gave the structures before and after it. Those could stop at 0.05 eV/Å, so either may be a shelf and no true minimum.", "top_above_the_reactants_eV": {"rev-vdW-DF2": 0.64, "r²SCAN+rVV10": 0.73, "optB88-vdW": 0.59, "RPBE": 0.71, "range": "0.14 eV, 21% of their mean size (0.14 eV without RPBE)"}, "top_above_the_free_molecule_eV": {"rev-vdW-DF2": -2.08, "r²SCAN+rVV10": -2.5, "optB88-vdW": -1.9, "RPBE": -1.41, "range": "1.09 eV, 55% of their mean size (0.60 eV without RPBE)", "signs": "agree"}, "reaction_energy_eV": {"rev-vdW-DF2": 0.31, "r²SCAN+rVV10": 0.36, "optB88-vdW": 0.25, "RPBE": 0.42, "range": "0.17 eV, 51% of their mean size (0.11 eV without RPBE)", "signs": "agree"}, "rates": {"about": "By transition-state theory, at kT/h over the highest in free energy of the top and the two sides, with no tunnelling, diffusion or count of equivalent paths. Where two fragments meet, a constant is per site, and is to be multiplied by both coverages. The adsorbate's atoms vibrate harmonically on a rigid slab, with imaginary modes and those under 50 cm⁻¹ raised to that, which understates the entropy of what is loosely bound.", "°C": [200, 300, 400], "forward": {"rev-vdW-DF2_zero_point_change_to_the_top_eV": -0.01, "rev-vdW-DF2_prefactor_over_the_top_at_300_°C_per_s": "3.8e+12", "log10_rate_constant_per_s": {"rev-vdW-DF2": [5.9, 7.1, 7.9], "r²SCAN+rVV10": [4.8, 6.2, 7.2], "optB88-vdW": [6.4, 7.5, 8.3], "RPBE": [5.1, 6.4, 7.4], "range": [1.6, 1.3, 1.1], "range_without_RPBE": [1.6, 1.3, 1.1]}}, "backward": {"rev-vdW-DF2_zero_point_change_to_the_top_eV": 0.01, "rev-vdW-DF2_prefactor_over_the_top_at_300_°C_per_s": "3.2e+12", "log10_rate_constant_per_s": {"rev-vdW-DF2": [8.9, 9.5, 10.0], "r²SCAN+rVV10": [8.4, 9.1, 9.6], "optB88-vdW": [8.8, 9.5, 9.9], "RPBE": [9.3, 9.9, 10.3], "range": [0.9, 0.8, 0.7], "range_without_RPBE": [0.5, 0.4, 0.4]}}, "from_the_gas": {"about": "Of an ideal gas that is trapped at every collision, and then either leaves or takes this step, on 15 sites a nm².", "collisions_per_site_and_s_at_10_Pa": [11000.0, 10000.0, 9600.0], "log10_chance_per_collision": {"rev-vdW-DF2": [0.0, 0.0, 0.0], "r²SCAN+rVV10": [0.0, 0.0, 0.0], "optB88-vdW": [0.0, 0.0, 0.0], "RPBE": [0.0, 0.0, 0.0], "range": [0.0, 0.0, 0.0], "range_without_RPBE": [0.0, 0.0, 0.0]}}}, "in_rev-vdW-DF2": {"apart": {"SiH3F*": "Si to 3 W; H to 1 W (×3)", "F*": "F to 2 W", "SiH3*": "Si to 3 W; H to 1 W (×2)"}, "along_the_path": {"before": {"eV_against_the_top_on_the_structures_mesh": -0.27, "parting_F1–Si2_Å": 1.71, "bonded": "F to 1 W; Si to 3 W; H to 1 W (×2)"}, "top": {"eV_against_the_top_on_the_structures_mesh": 0.0, "parting_F1–Si2_Å": 2.23, "bonded": "F to 1 W; Si to 4 W; H to 1 W (×2)"}, "after": {"eV_against_the_top_on_the_structures_mesh": -0.25, "parting_F1–Si2_Å": 3.15, "bonded": "F to 1 W; Si to 3 W; H to 1 W (×2)"}}, "at_the_top": {"bonds_to_the_slab_Å": {"F1–W(s)": [2.03], "Si2–W(s)": [2.5, 2.5, 2.85, 2.99], "H3–W(s)": [1.82], "H5–W(s)": [1.82]}, "own_bonds_Å": {"F1–Si2": 2.23, "Si2–H3": 1.75, "Si2–H4": 1.49, "Si2–H5": 1.75}, "bader_charge_e": -0.97, "bader_charges_e": {"F1": -0.73, "Si2": 1.34, "H3": -0.49, "H4": -0.6, "H5": -0.49}, "work_function_eV": {"clean": 5.02, "with_it": 4.97}, "d_band_centre_of_the_bonded_atoms_when_clean_eV": 0.0, "largest_move_of_a_slab_atom_Å": 0.18, "wavenumbers_cm-1": "213i 131 168 229 348 417 461 476 592 667 952 1003 1618 1626 2180", "structure_Å": "F1 0.00 0.00 2.19; Si2 1.80 -1.27 1.92; H3 0.49 -2.42 1.83; H4 1.96 -1.39 3.39; H5 2.45 0.35 1.83; W(s) -0.17 0.12 0.17; W(s) 0.78 -2.54 0.03; W(s) 2.65 0.12 0.03; W(s) 3.56 -2.51 0.05"}}, "doubts": ["Some of these results are doubtful; see the notes after them."], "notes_on_the_results": {"doubts": ["On PET-MAD the molecule broke as it landed in 18 of 40 tries, so it probably also has a faster way to split than this one."]}, "run_times": ["a search for a fragment's poses with the learned potential PET-MAD (69 atoms): 195 s on 16 vCPUs (AMD EPYC).", "a search for a step's saddles with the learned potential PET-MAD (69 atoms): 760 s on 16 vCPUs (AMD EPYC).", "rev-vdW-DF2 search for a saddle and its ends in our DFT code, with the learned potential PET-MAD choosing the steps (69 atoms): 473 s on 16 vCPUs (AMD EPYC).", "rev-vdW-DF2 relaxation of a slab in our DFT code (64 atoms): 78 s on 16 vCPUs (Intel Xeon).", "rev-vdW-DF2 single point on a slab in our DFT code, with a search for lower electronic states, 3 runs (64 to 69 atoms): 35 to 579 s each on 16 vCPUs (AMD EPYC, Intel Xeon).", "r²SCAN+rVV10 single point on a slab in our DFT code, with a search for lower electronic states, 2 runs (64 to 69 atoms): 196 to 241 s each on 16 vCPUs (Intel Xeon).", "optB88-vdW single point on a slab in our DFT code, with a search for lower electronic states, 2 runs (64 to 69 atoms): 70 to 75 s each on 16 vCPUs (AMD EPYC, Intel Xeon).", "RPBE single point on a slab in our DFT code, with a search for lower electronic states, 2 runs (64 to 69 atoms): 36 to 44 s each on 16 vCPUs (AMD EPYC).", "searches for saddles and their ends with a learned potential, and not DFT (69 atoms): 12 s on one shared H100.", "rev-vdW-DF2 force constants of an adsorbate by finite differences in our DFT code (69 atoms): 883 s on 16 vCPUs (AMD EPYC)."]}